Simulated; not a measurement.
{"formula": "Li3SrMnN3", "space_group": "R-3", "property": "magnetic ground state among collinear orders", "method": {"name": "r²SCAN", "program": "dft", "known_error": "On insulators without a U in our tests, it told rightly whether a magnet has a net moment or is an antiferromagnet in 124 of 135, missed measured ordered moments by 0.4 μB on average, and gave an order to 9 of 22 that really have none. Its competing phases and elements may have used one too. Put on one zero, their energies agreed within 0.13 meV per atom in nine of ten, but about one magnetic run in fifty ended in another state."}, "notes": ["The moments are spins alone, and a site's is that within a sphere whose radius is about 0.4 of its atom's shortest bond."], "caution": "Some of these results are doubtful; see the notes after them.", "structure": {"cell": {"a": 5.822, "c": 18.981}, "sites": [["Li", "18f", 0.0256, 0.3933, 0.3691], ["Sr", "6c", 0, 0, 0.1625], ["Mn", "6c", 0, 0, 0.4335], ["N", "18f", 0.0052, 0.2945, 0.5903]], "relaxed_in": "r²SCAN", "starting_structure": "a measured one from the Crystallography Open Database"}, "values": {"magnetic_order": "antiferromagnetic", "kind_of_order_is_decided_in_this_method": true, "net_moment_μB_per_formula_unit": 0.0, "site_moments_μB": {"Mn": [1.7, -1.7]}, "list_of_orders": [{"order": "the ground state's order (spins opposed in all of the Mn–Mn pairs at 2.55 Å and all at 5.06 Å)", "energy_meV_per_magnetic_atom": -89}, {"order": "spins opposed in all of the Mn–Mn pairs at 2.55 Å and none at 5.06 Å", "energy_meV_per_magnetic_atom": -88}, {"order": "spins opposed in all of the Mn–Mn pairs at 2.55 Å and 2/3 at 5.06 Å", "energy_meV_per_magnetic_atom": -84}, {"order": "spins opposed in all of the Mn–Mn pairs at 2.55 Å and 1/3 at 5.06 Å", "energy_meV_per_magnetic_atom": -84}, {"order": "parallel spins", "energy_meV_per_magnetic_atom": 0}]}, "ground_state": {"method": "r²SCAN", "program": "dft", "energy_above_hull_meV_per_atom": 0}, "notes_on_the_results": {"notes": ["By their coarse meshes of k-points, the list's energies can be several meV off.", "Spins are opposed in all of the Mn–Mn pairs at 2.52 Å. The spins form alternating (001) layers, 2.5 to 3.8 Å apart.", "This is the lowest state found from nine collinear starts. The list's distances and energies, per Mn, are from rougher runs with fewer k-points, on the structure relaxed from parallel spins. With the two compared states relaxed and with the full k-points, this state lies 90 meV per Mn below parallel spins. The list leaves out further states, from −4.5 up.", "Without a U, the gap in r²SCAN of a compound with moments on an open d shell can be several times too narrow."]}}